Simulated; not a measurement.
{"series": "Selective deposition: RuCp₂ [bis(cyclopentadienyl)ruthenium], after each inhibitor, on two surfaces. The first is bare Cu(111), and the second is methylated amorphous SiO₂ (a model of SiOCH), with 2.8 Si–CH₃ and 1.4 OH per nm²", "what_changes": "the inhibitor", "about": "These values are gathered from the members' own records, and the series may have further members that aren't given here. A pair of members is compared in the methods that have both. The methods disagree on it if two put it in opposite orders, each by more than any stated margin, and it's otherwise too close to tell if one is within that margin. Signs are counted likewise. A percentage is null where the mean size is within the margin. Agreement between methods doesn't show that they're right.", "quantities": [{"quantity": "the inhibitor's binding energy on the first clean surface less that on the second, in eV, which is negative where the first binds it more strongly", "methods_and_checks": ["Plane-wave PAW DFT, on periodic slabs. Learned potentials quenched any glass and proposed the poses and paths, and r²SCAN+rVV10 refined the lowest, so it gives the structures, bond lengths and charges. The other functionals' energies are single points on those structures, with hybrids only where the slab has a gap. A lower pose or path may exist, and only a few sorts of first reaction were searched. This method's transition states missed our check against measurements: r²SCAN+rVV10 put 18 of 19, mostly of small molecules on silicon and metals, lower against the gas than experiments do, and was off by 0.38 eV on average (76% of their mean size, or 3.7 decades in a rate at 250 °C), and rev-vdW-DF2 by 0.30 eV (59%). A second check judged r²SCAN+rVV10's mean errors by pass marks that we fixed beforehand. Its measurements are mostly of small molecules, and its desorptions mostly of weakly bound ones, near 200 K. The 55 free-energy barriers to desorption from metals were 22% off, mostly too high, which passes, but is no better than guessing one value for all (rev-vdW-DF2 was 30% off, mostly too low, and misses). Without Au and Ag r²SCAN+rVV10's error is 32%, which would miss. The 31 on bare oxides and graphite were 18% off, which passes (rev-vdW-DF2 was 29% off, and misses). The 20 prefactors of desorption were 1.5 decades off, mostly too high, which only just passes, but is no better than guessing one value for all. The 16 free-energy barriers to a first reaction on metals were 26% off, mostly too low, which misses (rev-vdW-DF2 was 26% off, mostly too low, and misses). The 14 free-energy barriers to a layer's decomposition on metals were 51% off, mostly too high, which misses, and is no better than guessing one value for all (rev-vdW-DF2 was 50% off, and misses). The worst was four times too high, in a perfect layer that left its fragments no free site, and 3 more layers gave no value. The 10 chances that a precursor reacts at a collision were 4.2 decades off, too high in 8, which misses, and is no better than guessing one value for all (rev-vdW-DF2 was 4.0 decades off, too high in 8, and misses). About half of those references are our estimates from the dose that saturates a face, whereas the calculation is for its best site. The 12 chances that H₂ or CH₄ reacts at a collision with a metal were 1.6 decades off, too high in 12, which passes (rev-vdW-DF2 was 1.0 decades off, too high in 10, and passes). The 43 full layers' densities were 27% off, which misses. On metals the outcome was right for 42 of 43 molecules that react on heating, and 18 of 27 that leave whole, which misses. Another 5 of its slowest cases hadn't ended. No rate was checked for a precursor of Mo, Ru or Hf, on a native oxide, or for any precursor on a layer. These are calculated steps on ideal slabs, and no forecast of whether or where a film grows, even where the methods agree. A rule that we built on such steps called 22 of 50 published cases of selective deposition rightly (44%), where always saying “no selectivity” gets 25."], "members": [{"member": "AcOH [acetic acid]", "note": "Its binding on SiOCH has these doubts. The search for poses also met a reacted state (AcOH → C₂H₄O₂(CH₃)*, with what it took from the face in brackets) at about -1.0 eV in r²SCAN+rVV10, below the bound molecule and every product on the surface that is given. No path to it is given, so the molecule may be held more firmly than these values and rates suggest.", "r²SCAN+rVV10": 0.18, "rev-vdW-DF2": 0.32, "optB88-vdW": 0.43}, {"member": "EtOH [ethanol]", "r²SCAN+rVV10": 0.12, "rev-vdW-DF2": 0.26, "optB88-vdW": 0.33}, {"member": "Hacac [acetylacetone (enol)]", "r²SCAN+rVV10": 0.03, "rev-vdW-DF2": 0.25, "optB88-vdW": 0.32}, {"member": "SiMe₂(NMe₂)₂ [bis(dimethylamino)dimethylsilane]", "r²SCAN+rVV10": -0.24, "rev-vdW-DF2": 0.09, "optB88-vdW": 0.16}, {"member": "SiMe₃(NMe₂) [(dimethylamino)trimethylsilane]", "r²SCAN+rVV10": -0.09, "rev-vdW-DF2": 0.13, "optB88-vdW": 0.17}, {"member": "hexyne [3-hexyne]", "r²SCAN+rVV10": -1.14, "rev-vdW-DF2": -0.69, "optB88-vdW": -0.41}, {"member": "pyridine", "r²SCAN+rVV10": -0.14, "rev-vdW-DF2": 0.03, "optB88-vdW": 0.14}]}]}